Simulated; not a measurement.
{"formula": "GaAlN2", "space_group": "I-42d", "property": "large polarons", "method": {"name": "r²SCAN, by Fröhlich's model and Feynman's solution of it, from the band masses, the Born charges and the vibrations at Γ", "program": "dft", "known_error": "In our tests on six simple semiconductors and halides, the electrons' coupling lay within 20% of the value that follows from measurements in five (listed by Devreese, arXiv:cond-mat/0004497) and was half of it in CuCl (whose measured phonon we took from memory), and holes, edges of d or f bands and compounds of Pb, Bi or Po weren't tested."}, "notes": ["Masses are in electron masses, at the polar phonons' energy from each band edge, and α is the Fröhlich coupling. The model leaves out short-range forces, which can trap a carrier whatever its α.", "The remaining notes are on the crystal's structure and ground state.", "The gap in r²SCAN is typically 20 to 30% too narrow, by our tests."], "caution": "The crystal's structure or ground state is in some doubt; see the notes after the results.", "values": {"electron_frohlich_coupling": 0.579, "electron_polaron_binding_meV": 58, "electron_polaron_mass_m_e": 0.3, "hole_frohlich_coupling": 1.55, "hole_polaron_binding_meV": 157, "hole_polaron_mass_m_e": null, "mean_longitudinal_polar_phonon_meV": 99}, "structure": {"cell": {"a": 4.432, "c": 8.871}, "sites": [["Ga", "4a", 0, 0, 0], ["Al", "4b", 0, 0, 0.5], ["N", "8d", 0.2626, 0.25, 0.125]], "relaxed_in": "r²SCAN", "starting_structure": "a calculated one from the Alexandria database"}, "ground_state": {"method": "r²SCAN", "program": "dft", "energy_above_hull_meV_per_atom": 14, "magnetic_order": "none"}, "notes_on_the_results": {"notes": ["ε∞ is 4.80 and ε₀ is 8.87, and 1/ε∞ − 1/ε₀, as a mean over directions, is 0.0957. The longitudinal polar modes that screen most lie at about 97 meV.", "Electrons, at Γ: the conductivity mass is 0.27, and α uses ⟨√m⟩² = 0.26. Summed over the polar modes, α is 0.58, and with a mean phonon of 99 meV the length √(ħ/2mω) is 12.1 Å. The polaron is bound by 57.8 meV, and its mass is 0.30.", "Holes, at Γ: the conductivity mass is 1.4, and α uses ⟨√m⟩² = 1.9, over 3 bands. Summed over the polar modes, α is 1.55, and with a mean phonon of 99 meV the length √(ħ/2mω) is 4.5 Å. That is only a few atomic spacings, so the model's values are rough. The polaron is bound by 157 meV, and its mass is 1.8. The bands' mixing, which is left out, would make the polaron heavier. By direction and band, the masses run from about 0.23 to 6.7 or more, so one mass stands for them only roughly. The band is no ellipsoid, and by a rough estimate its warping could change the polaron's mass by over a fifth. So the polaron's mass counts as no value. By another interpolation of the bands, summed over the whole zone with any other valleys, the conductivity mass is about 1.2 instead.", "Each band within 0.12 eV of an edge is calculated out to 0.4 Å⁻¹ from it, and interpolated smoothly between the calculated directions. The conductivity mass is from the carriers' mean squared speed in those bands, by Boltzmann's weights. Their kT is set to two fifths of the phonons' energy, so that a parabolic band's current would be carried at that energy.", "For the coupling and the range of masses, a band is taken as a parabola in each direction, which understates α and the polaron's mass where it flattens further out. Where it doesn't reach the phonons' energy, the parabola is fitted where it comes nearest to that, and is rough. In the coupling, a split-off band counts by its Boltzmann factor at 300 K, or is left out if it's over 0.04 eV away and flat in some direction. A polaron's mass is the conductivity mass times the factor that Feynman's whole solution gives for the ellipsoid that best fits its band.", "The remaining notes are on the crystal's structure and ground state.", "Another structure of this formula, one from the Materials Project in space group P3m1, lies 6 meV per atom below the crystal."]}, "run_times": {"this_property": ["r²SCAN DFPT Γ-point phonons, permittivity and Born charges with their ground state (8 atoms, 5×5×5 k-mesh, 5×5×5 k-mesh for the density and further k-points of its own for the field's response): 22 s on 4 vCPUs (AMD EPYC).", "r²SCAN single point with band energies (8 atoms, 5×5×5 k-mesh, bands at 49 k-points): 6 s on 4 vCPUs (AMD EPYC).", "Together these used 1.9 vCPU-minutes."]}}